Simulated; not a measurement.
{"material": "amorphous SiO₂/largely crystalline HfO₂ with an oxide layer of 75% La and 25% Nb", "family": "dipole layers between amorphous silica and largely crystalline hafnia", "design": {"dopant": "Nb", "codopant": "La", "share": 75}, "added_cations_1e14_per_cm2": {"La": 5.44, "Nb": 1.81}, "method": "Learned potentials made this structure. NEP89 quenched the two films, and PET-MAD relaxed them, and then, with every mass set to 25 u, melted the middle of the stack at 5000 K, held it at 3200 K for 4.5 ps, cooled it to 1400 K in 9 ps and then to 100 K, and relaxed it. r²SCAN at 500 eV (PAW, Γ point, dipole correction) then relaxed it for up to 12 steps, towards 0.12 eV/Å. Atoms tagged 0 stayed where the potentials put them, and those tagged 2 moved as one body. The undoped stacks' and crystalline oxides' values were calculated beforehand in the DFT code, with the same PAW files. A threshold shift is the vacuum step of a blank, which is the same stack with a layer of HfO₂, less this stack's.", "check_against_measurements": "This method missed its check: for six elements, differences between mean shifts were 0.32 V off, where 0.25 was allowed and predicting no change gives 0.44. That supports a large change's direction, and not its size. The other quantities are unchecked. No measured shift was compared for Nb.", "limits": "There is no silicon channel, gate metal or fixed charge, and the layer was put at the interface by hand. The potentials have no explicit long-range electrostatics. PET-MAD's energies favour large dipoles more than r²SCAN's do, so it probably exaggerates differences between layers. The slab's free faces can set its gap. The melt's height is fixed by an assumed volume for each oxide, which the added thickness mostly repeats.", "note": "This is one small glass. Its step scatters from glass to glass by 0.6 to 1.2 V, depending on the layer, so only the mean of many is a prediction. A state's shares are as the DFT code divides it among the atoms, and another division would give other shares.", "zero_of_the_shifts": "The blank only adds HfO₂ to HfO₂, which should shift nothing, yet its vacuum step lies 0.26 ± 0.05 V from that of the stack with no layer, for an unknown cause. So the zero of these shifts is unsure by about that much, and those from the blank were mostly more negative than the measured ones.", "threshold_shift_of_all_cells_V": {"mean": -0.548, "standard_error": 0.065, "cells": 128, "mean_from_the_stack_with_no_layer": -0.283}, "r2SCAN": {"vacuum_step_hafnia_less_silica_eV": -1.637, "slab_gap_eV": 3.983, "highest_filled_state_shares": {"Si": 0.03, "O": 0.94, "Hf": 0.0, "La": 0.02, "Nb": 0.0}, "lowest_empty_state_shares": {"Si": 0.02, "O": 0.32, "Hf": 0.0, "La": 0.07, "Nb": 0.6}, "threshold_shift_V": 0.396, "largest_force_left_eV_per_angstrom": 0.11, "dopants": {"La": {"effective_coordination_number": 5.43, "oxygen_bond_angstrom": 2.427, "share_of_its_oxygens_on_Si": 0.58, "share_of_its_oxygens_on_Hf": 0.38}, "Nb": {"effective_coordination_number": 4.36, "oxygen_bond_angstrom": 1.908, "share_of_its_oxygens_on_Si": 0.4, "share_of_its_oxygens_on_Hf": 0.2}}, "Si_O_Si_bridges": 38, "oxygens_on_one_Si": 20, "O_O_bonds": 0}, "structure_from_the_learned_potentials": {"cell_angstrom": [10.5, 10.5, 30.0], "elements": "Si Si O O O O Si Si O Si Si Si O O Si O O O O O Si Si Si O Si Si O O Si Si O Si O O O O O Si Si O O O O O O O O O O O Si O Si O O O Si O O O Si O O O O O O O O Si Si O O O O O Hf Hf Hf O O O Hf O O O O O Hf O Hf O Hf O O O O Hf O O Hf O Hf Hf Hf O O Hf Hf O Hf O O O O O Hf O O O O O Hf Hf Hf O Hf O Hf O O O O O O Hf O O O O O Hf O Hf La Nb La O Nb O La O O La O O O O La O O La O O O O", "tags": "1110111010001000001010101001111100010000111001100100101001011110011001011121111112121222212121211222122211121122221211122121211222111122222211211111111111111111111111", "positions_angstrom": [[4.828, 4.205, 17.476], [8.239, 0.99, 9.458], [1.933, 5.718, 9.757], [2.651, 1.291, 7.46], [1.27, 3.901, 15.322], [10.469, 8.998, 11.704], [3.104, 0.401, 16.732], [8.625, 1.405, 6.35], [5.454, 6.748, 12.192], [2.862, 2.906, 7.39], [1.826, 6.92, 8.743], [10.411, 3.842, 6.3], [9.188, 3.969, 15.378], [6.499, 3.457, 7.624], [7.624, 4.631, 7.668], [4.256, 3.054, 6.469], [7.015, 5.874, 6.844], [8.949, 10.359, 5.928], [3.952, 8.546, 10.976], [7.37, 8.236, 5.802], [0.342, 0.028, 11.189], [3.783, 0.12, 7.497], [2.764, 4.42, 10.192], [3.461, 9.398, 6.466], [5.478, 8.25, 11.576], [7.291, 8.768, 9.008], [8.755, 1.414, 7.993], [7.309, 0.381, 12.634], [0.243, 4.392, 11.629], [8.078, 3.886, 10.518], [9.719, 3.811, 10.556], [3.49, 7.009, 17.079], [2.096, 7.242, 5.597], [6.136, 8.044, 8.118], [7.091, 1.838, 5.864], [4.535, 5.757, 17.113], [9.135, 4.276, 7.213], [0.604, 6.722, 6.084], [6.324, 7.329, 6.654], [3.176, 3.6, 8.849], [10.457, 6.192, 14.535], [1.714, 3.756, 11.253], [7.649, 2.322, 10.164], [7.843, 4.937, 9.231], [9.776, 2.42, 5.718], [6.775, 8.281, 10.555], [1.673, 8.305, 9.543], [1.421, 3.504, 6.883], [3.222, 7.095, 7.92], [10.42, 3.88, 13.124], [3.409, 7.758, 6.442], [8.639, 8.682, 8.049], [4.204, 5.719, 12.461], [4.869, 7.239, 5.933], [3.926, 0.372, 15.347], [10.0, 7.893, 5.819], [8.78, 8.806, 6.4], [0.845, 8.696, 14.205], [7.026, 10.352, 9.256], [7.493, 4.299, 11.955], [10.485, 4.569, 14.596], [8.592, 7.133, 19.835], [4.037, 4.872, 11.061], [5.224, 0.85, 7.273], [3.758, 9.966, 8.958], [0.058, 6.022, 11.766], [5.085, 3.388, 16.137], [0.204, 5.249, 5.464], [0.657, 6.54, 7.702], [2.836, 9.312, 10.073], [5.748, 2.313, 6.752], [9.599, 0.398, 10.185], [2.327, 1.844, 16.79], [6.391, 2.298, 20.789], [8.007, 2.301, 24.531], [4.979, 1.812, 13.336], [6.417, 7.72, 16.518], [7.613, 0.293, 16.77], [4.795, 7.334, 20.342], [2.147, 6.906, 16.228], [3.644, 5.727, 20.485], [2.757, 5.806, 24.525], [10.351, 7.611, 20.396], [10.448, 2.304, 24.474], [3.868, 9.334, 20.373], [8.009, 5.8, 24.526], [2.75, 9.305, 24.528], [10.402, 7.557, 22.517], [9.153, 7.553, 24.104], [1.168, 9.304, 20.864], [6.566, 9.301, 23.004], [6.575, 0.19, 18.692], [9.154, 0.55, 24.106], [0.691, 8.052, 18.627], [7.679, 4.048, 22.714], [8.217, 2.078, 17.622], [3.348, 7.588, 18.593], [3.9, 0.552, 24.104], [5.152, 0.551, 22.519], [7.682, 0.549, 22.718], [2.428, 2.234, 19.029], [5.153, 7.55, 22.517], [3.9, 7.554, 24.101], [3.903, 4.053, 24.105], [10.386, 0.614, 20.491], [6.339, 9.261, 20.902], [9.185, 9.629, 20.129], [1.317, 5.806, 22.998], [7.556, 8.73, 19.364], [8.083, 8.738, 17.358], [6.567, 5.8, 23.003], [7.68, 7.552, 22.716], [5.152, 4.051, 22.521], [10.404, 0.552, 22.518], [3.606, 3.78, 18.462], [10.449, 5.805, 24.471], [4.814, 4.177, 20.463], [6.133, 5.763, 20.892], [1.107, 0.591, 18.892], [2.43, 7.556, 22.71], [2.432, 0.555, 22.712], [9.534, 0.151, 16.128], [6.566, 2.298, 23.004], [7.654, 2.945, 19.288], [1.314, 9.306, 22.998], [9.186, 2.176, 20.394], [5.164, 0.459, 20.241], [10.444, 9.306, 24.473], [1.317, 2.304, 23.0], [2.755, 2.305, 24.53], [4.432, 8.031, 16.185], [8.809, 4.486, 19.393], [0.739, 5.822, 20.807], [0.858, 3.483, 18.624], [5.191, 9.301, 24.471], [9.154, 4.049, 24.101], [5.197, 2.301, 24.478], [5.199, 5.805, 24.477], [8.002, 9.301, 24.536], [2.431, 4.054, 22.714], [3.911, 2.135, 20.413], [10.446, 4.01, 20.341], [10.403, 4.05, 22.515], [2.285, 9.307, 19.041], [6.969, 4.286, 14.209], [5.993, 0.4, 13.865], [3.186, 8.46, 14.237], [5.999, 4.069, 18.64], [10.349, 7.523, 12.96], [2.119, 9.61, 16.865], [3.358, 2.936, 14.6], [6.532, 9.524, 15.479], [0.29, 0.966, 12.489], [10.408, 2.45, 16.742], [5.986, 7.607, 18.629], [2.937, 6.6, 12.964], [5.31, 9.217, 12.923], [1.245, 2.338, 20.87], [0.078, 8.048, 16.397], [7.215, 1.402, 15.079], [3.725, 0.446, 18.316], [9.252, 0.04, 13.749], [1.911, 10.48, 10.724], [7.015, 6.232, 15.514], [8.766, 8.074, 13.558], [4.632, 4.688, 13.637]]}, "structure_after_r2SCAN": {"cell_angstrom": [10.5, 10.5, 30.0], "elements": "Si Si O O O O Si Si O Si Si Si O O Si O O O O O Si Si Si O Si Si O O Si Si O Si O O O O O Si Si O O O O O O O O O O O Si O Si O O O Si O O O Si O O O O O O O O Si Si O O O O O Hf Hf Hf O O O Hf O O O O O Hf O Hf O Hf O O O O Hf O O Hf O Hf Hf Hf O O Hf Hf O Hf O O O O O Hf O O O O O Hf Hf Hf O Hf O Hf O O O O O O Hf O O O O O Hf O Hf La Nb La O Nb O La O O La O O O O La O O La O O O O", "tags": "1110111010001000001010101001111100010000111001100100101001011110011001011121111112121222212121211222122211121122221211122121211222111122222211211111111111111111111111", "positions_angstrom": [[5.106, 3.814, 17.395], [8.255, 0.964, 9.456], [2.018, 5.744, 9.781], [2.651, 1.291, 7.46], [1.422, 3.59, 15.088], [10.513, 8.922, 11.698], [3.373, 0.08, 16.591], [8.625, 1.405, 6.35], [5.464, 6.663, 12.127], [2.862, 2.906, 7.39], [1.826, 6.92, 8.743], [10.411, 3.842, 6.3], [9.378, 3.74, 15.382], [6.499, 3.457, 7.624], [7.624, 4.631, 7.668], [4.256, 3.054, 6.469], [7.015, 5.874, 6.844], [8.949, 10.359, 5.928], [3.956, 8.473, 10.937], [7.37, 8.236, 5.802], [0.354, -0.038, 11.17], [3.783, 0.12, 7.497], [2.786, 4.398, 10.191], [3.461, 9.398, 6.466], [5.488, 8.167, 11.524], [7.291, 8.768, 9.008], [8.755, 1.414, 7.993], [7.444, 0.089, 12.587], [0.231, 4.263, 11.542], [8.099, 3.84, 10.464], [9.739, 3.703, 10.43], [3.745, 6.61, 16.975], [2.096, 7.242, 5.597], [6.136, 8.044, 8.118], [7.091, 1.838, 5.864], [4.752, 5.339, 17.016], [9.135, 4.276, 7.213], [0.604, 6.722, 6.084], [6.324, 7.329, 6.654], [3.176, 3.6, 8.849], [10.645, 5.966, 14.46], [1.723, 3.69, 11.2], [7.634, 2.287, 10.146], [7.843, 4.937, 9.231], [9.776, 2.42, 5.718], [6.799, 8.241, 10.534], [1.661, 8.314, 9.517], [1.421, 3.504, 6.883], [3.222, 7.095, 7.92], [10.326, 3.742, 13.012], [3.409, 7.758, 6.442], [8.639, 8.682, 8.049], [4.295, 5.559, 12.431], [4.869, 7.239, 5.933], [4.195, 0.061, 15.204], [10.0, 7.893, 5.819], [8.78, 8.806, 6.4], [1.034, 8.468, 14.134], [7.026, 10.352, 9.256], [7.564, 4.255, 11.91], [10.604, 4.341, 14.497], [8.917, 6.71, 19.719], [4.104, 4.706, 11.048], [5.224, 0.85, 7.273], [3.758, 9.966, 8.958], [0.076, 5.891, 11.656], [5.332, 3.002, 16.05], [0.204, 5.249, 5.464], [0.657, 6.54, 7.702], [2.848, 9.288, 10.065], [5.748, 2.313, 6.752], [9.618, 0.341, 10.157], [2.571, 1.506, 16.652], [6.705, 1.908, 20.692], [8.32, 1.875, 24.414], [5.349, 1.757, 13.375], [6.686, 7.393, 16.397], [7.89, -0.059, 16.719], [5.101, 6.928, 20.216], [2.388, 6.543, 16.148], [3.953, 5.32, 20.381], [3.07, 5.38, 24.407], [10.674, 7.199, 20.273], [10.761, 1.878, 24.356], [4.186, 8.95, 20.228], [8.322, 5.374, 24.409], [3.063, 8.879, 24.411], [10.715, 7.13, 22.4], [9.466, 7.127, 23.986], [1.5, 8.897, 20.748], [6.879, 8.875, 22.886], [6.879, -0.202, 18.615], [9.467, 0.124, 23.988], [1.0, 7.673, 18.514], [7.992, 3.621, 22.597], [8.48, 1.732, 17.534], [3.633, 7.184, 18.494], [4.213, 0.126, 23.986], [5.465, 0.125, 22.402], [7.995, 0.122, 22.6], [2.727, 1.818, 18.928], [5.466, 7.124, 22.4], [4.213, 7.128, 23.983], [4.216, 3.627, 23.988], [10.687, 0.193, 20.373], [6.649, 8.815, 20.789], [9.489, 9.198, 20.058], [1.63, 5.38, 22.88], [7.877, 8.295, 19.255], [8.379, 8.368, 17.253], [6.88, 5.374, 22.885], [7.994, 7.126, 22.598], [5.465, 3.625, 22.403], [10.717, 0.126, 22.401], [3.907, 3.365, 18.391], [10.762, 5.379, 24.354], [5.11, 3.762, 20.357], [6.442, 5.34, 20.766], [1.398, 0.186, 18.774], [2.743, 7.13, 22.592], [2.745, 0.129, 22.595], [9.812, -0.178, 16.098], [6.879, 1.872, 22.886], [7.959, 2.587, 19.199], [1.627, 8.879, 22.881], [9.502, 1.767, 20.258], [5.484, 0.053, 20.141], [10.758, 8.879, 24.356], [1.63, 1.878, 22.883], [3.068, 1.879, 24.412], [4.695, 7.637, 16.099], [9.143, 4.101, 19.275], [1.05, 5.407, 20.692], [1.185, 3.101, 18.518], [5.504, 8.875, 24.354], [9.467, 3.623, 23.984], [5.51, 1.875, 24.36], [5.512, 5.379, 24.36], [8.315, 8.875, 24.419], [2.744, 3.628, 22.597], [4.221, 1.706, 20.309], [10.762, 3.598, 20.22], [10.716, 3.624, 22.398], [2.598, 8.92, 18.906], [7.136, 3.938, 14.132], [6.172, 0.192, 13.856], [3.367, 8.185, 14.221], [6.299, 3.691, 18.527], [10.492, 7.347, 12.884], [2.428, 9.256, 16.715], [3.564, 2.743, 14.511], [6.783, 9.229, 15.408], [0.288, 0.902, 12.469], [10.64, 2.17, 16.634], [6.287, 7.2, 18.516], [2.977, 6.368, 12.911], [5.342, 9.105, 12.884], [1.56, 1.912, 20.76], [0.306, 7.752, 16.306], [7.504, 1.087, 15.042], [4.013, 0.097, 18.158], [9.386, -0.238, 13.732], [1.934, 10.451, 10.736], [7.237, 5.909, 15.396], [8.92, 7.826, 13.552], [4.784, 4.556, 13.609]]}, "run_times": ["melt and quench of 2 cells with the learned potential PET-MAD, 64 runs (166 atoms): 2,450 to 6,468 s each on 4 vCPUs (AMD EPYC, Intel Xeon).", "r²SCAN relaxation, 128 runs (166 atoms): 124 to 1,191 s each on 16 vCPUs (AMD EPYC, Intel Xeon).", "HSE06 single point, 4 runs (166 atoms): 526 to 824 s each on 16 vCPUs (AMD EPYC, Intel Xeon)."]}